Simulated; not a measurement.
{"formula": "KVTeO5", "space_group": "P2_1/c", "property": "orbital make-up of the electronic states", "method": {"name": "r²SCAN, with Löwdin's projections of the states", "program": "our DFT code", "known_error": "In our tests on 61 crystals, our DFT code and VASP agreed within 0.05 eV on a centre and 1 point on a share nine times in ten, but another choice of orbitals often changes a share by 10 to 60% of itself, and typically moves a centre by 0.1 eV, or by 0.3 for an early metal's d and 0.7 for a metal's p."}, "notes": ["Our DFT code projects the states on free atoms' orbitals, made orthogonal by Löwdin's method, and our own script averages over energy, so counts and shares are approximate.", "A shell's centre is the mean energy of the middle 80% of its filled states, over all its element's atoms, and its marks are the means around their 10% and 90% points. Its count includes its share of the bonds, so a formally empty shell has one too.", "What a shell has below the lowest energy that is counted, as in the 2s bands of N, O and F, is left out, so its count can be short.", "Energies are from the valence-band top, and states are counted down to −12 eV, or −17 for K 3p and Te 5s. A shell may have gaps between its marks, so its centre is a mean and needn't be a level. Weight in a distant band can pull a mark far out, and the centre too.", "The shares of the highest filled and the lowest empty state are means over any states that are degenerate with them. Those within 0.3 eV can differ, since a flatter band nearby can outweigh that state.", "The rest of the states lies in shells that aren't named, such as most elements' outer s, or in no orbital, as between the atoms. Most metals' empty p shells aren't projected on, so their neighbours' counts and shares take in part of that weight.", "These states are calculated without spin–orbit coupling, which would split Te 5p.", "The remaining notes are on the crystal's structure and ground state.", "In a chromate or an alkali metal's vanadate, the gap in r²SCAN can be too wide, as four were by 15 to 23% in our tests."], "structure": {"cell": {"a": 6.38, "b": 11.626, "c": 6.906, "beta": 105.91}, "sites": [["K", "4e", 0.1795, 0.1894, 0.164], ["V", "4e", 0.3417, 0.6211, 0.5957], ["Te", "4e", 0.2372, 0.5556, 0.0999], ["O", "4e", 0.1175, 0.0893, 0.5089], ["O", "4e", 0.1647, 0.6986, 0.6746], ["O", "4e", 0.19, 0.5485, 0.3635], ["O", "4e", 0.4634, 0.5159, 0.7819], ["O", "4e", 0.475, 0.2049, 0.9534]], "relaxed_in": "r²SCAN", "starting_structure": "a measured one from the Crystallography Open Database"}, "values": {"filled_shells": {"K 3p": {"electrons_per_atom": 6.0, "centre_eV": -10.83, "lower_mark_eV": -10.9, "upper_mark_eV": -10.7}, "V 3d": {"electrons_per_atom": 3.0, "centre_eV": -2.88, "lower_mark_eV": -4.6, "upper_mark_eV": -1.6}, "Te 5s": {"electrons_per_atom": 1.4, "centre_eV": -7.91, "lower_mark_eV": -10.3, "upper_mark_eV": -0.6}, "Te 5p": {"electrons_per_atom": 1.8, "centre_eV": -4.14, "lower_mark_eV": -5.6, "upper_mark_eV": -0.8}, "O 2p": {"electrons_per_atom": 4.9, "centre_eV": -2.19, "lower_mark_eV": -4.9, "upper_mark_eV": -0.6}}, "shares_within_0.3_eV_of_the_valence_band_top_percent": {"O 2p": 71, "Te 5p": 11, "Te 5s": 11, "V 3d": 3, "the rest": 3}, "shares_within_0.3_eV_of_the_conduction_band_bottom_percent": {"V 3d": 61, "O 2p": 22, "Te 5p": 11, "the rest": 6}, "shares_of_the_highest_filled_state_percent": {"O 2p": 70, "Te 5s": 13, "Te 5p": 12, "V 3d": 2, "the rest": 3}, "shares_of_the_lowest_empty_state_percent": {"V 3d": 60, "O 2p": 20, "Te 5p": 15, "the rest": 5}}, "ground_state": {"method": "r²SCAN", "program": "our DFT code", "energy_above_hull_meV_per_atom": 0, "magnetic_order": "none"}, "notes_on_the_results": {"notes": ["The highest energy at which K 3p holds most of the states is −10.66 eV, and the next band begins 0.30 eV above that."]}, "run_times": {"this_property": ["Our DFT code, r²SCAN single point with density of states (32 atoms, 48 k-points, 405-point k-mesh for the density of states): 78 s on 16 vCPUs (AMD EPYC)."]}}